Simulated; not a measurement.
{"property": "XPS core-level shifts at a defect", "host": "β-Ga₂O₃", "formula": "Ga2O3", "space_group": "C2/m", "defect": "N on a site of O next to Sn on a site of Ga", "symbol": "N_O–Sn_Ga(0)", "charge": 0, "series": ["Core-level shifts of N in β-Ga₂O₃", "Core-level shifts of Sn in β-Ga₂O₃", "Core-level shifts of the host's atoms around a guest on a site of O next to Sn on a site of Ga in β-Ga₂O₃"], "method": "Every value is calculated by DFT, and not measured, in the plane-wave PAW program VASP 6.6.1. The cell has 170 sites, on a lattice from r²SCAN in our DFT code, with one mean-value k-point, a cutoff of 410 eV, a finer grid for the density than usual and the PAW files Ga_d_GW, N, O and Sn_d. The start is the lowest state of this charge in an earlier search of many sites, shapes and spins, in r²SCAN and HSE06. Its relaxation is in the meta-GGA r²SCAN, as a closed shell. That state's bonds, charges and core levels are used to choose at most three atoms, within 5.5 Å of the defect. On that structure, r²SCAN, the screened hybrid HSE06 and the GGA PBEsol give each one's binding energy as the difference of two total energies (ΔSCF), without and with a whole core hole. Its electron leaves the cell, the valence electrons relax, and the atoms and the other core electrons are held. The hole has no spin, and there is no spin–orbit coupling. Such an energy holds a constant of the PAW file, so only its shift is given, from a reference in the same supercell. Our own code aligns each cell with the perfect one by its far atoms' core levels, and takes out the potential of a charged defect's images, as Kumagai and Oba's point charges (Phys. Rev. B 89, 195205) in the crystal's calculated static permittivity. Bader charges are from critic2, with the smooth valence density summed in the whole density's basins, so they can differ from all-electron ones. The warm-ups start from neutral atoms' density, which in a charged cell draws a harmless warning from VASP's mixer (BRMIX).", "definitions": "A positive shift is to a higher binding energy. It's that between two peaks of one sample, with one Fermi level, in the limit of few defects. A defect that moves the Fermi level also moves all the peaks together, which isn't counted. A charged defect's own potential is counted, with no screening by free carriers or by a nearby defect of the other sign. The initial-state part is from the Kohn–Sham core level in the ground state, and the screening part is the rest, which is negative where the electrons screen the hole better than at the reference. The final state is the one that an SCF with a closed shell reached, and there are no satellites, widths or intensities. Few atoms lie beside a dilute defect, so a shift doesn't show that its peak could be seen. A small v is a vacancy.", "lab_check": "This method missed its lab check, whose mark was a mean miss of 25%. On 36 shifts of a host's atom with one or two known bonds changed, r²SCAN's mean miss was 0.63 eV, or 56% of the measured shifts' mean size (59% in HSE06 and 52% in PBEsol). Of the 34 that were measured at 0.3 eV or more, it gave 33 the right sign and 1 almost no shift, but it gave the smaller shift of Si–H in silicon the wrong sign. All are lines of O, C, Si, Ge or As, so no metal's line was checked, and none was measured at a lone defect in a bulk crystal. They are of the same bond at a surface, at an interface or in a film, where its strain, screening and charge differ. Our shift was too large in 13 of the 14 where our defect was charged (mostly O–H), and too small in 15 of the 22 where it was neutral. On 6 shifts between two forms of a guest, mostly in heavily doped or implanted samples, r²SCAN's mean miss was 2.55 eV (89%), with every sign right. Most of that miss is from two shifts in SiO₂ between forms of opposite charge, which it made about 2.5 times too large.", "known_error": "In our tests in r²SCAN, a cell about twice as large moved 35 shifts at 16 charged defects by a mean 0.02 eV (1.5% of their mean size) and at most 0.08, and 12 shifts at 6 neutral ones by a mean 0.04 eV (6%) and at most 0.15, at a deep defect in silicon. A cutoff of 600 eV with harder PAW files for the light elements moved 20 shifts by a mean 0.01 eV (0.7%). Like atoms' core levels in the perfect cells differ by up to 0.04 eV, and mostly by under 0.01, so a shift of under 0.1 eV means little. Searching 61 defects again, with three times the random moves, found a lower state at 7 of their 183 stable charges (4%).", "lines": [{"line": "N 1s", "atom": "N1", "which": "the defect's own N", "neighbours_in_r²SCAN": "3 Ga at 1.87 to 2.00 Å and 1 Sn at 2.06 Å", "Bader_charge_in_r²SCAN_e": -1.58, "against": "the line of N_O(-1) in the same crystal", "shift_eV": {"r²SCAN": 0.75, "HSE06": 0.78, "PBEsol": 0.71}, "agreement_between_methods": "The three methods agree on the sign. They span 0.07 eV, or 9% of their mean size.", "parts_in_r²SCAN_eV": {"initial_state": 0.79, "screening": -0.04}, "alignment_and_images_included_in_r²SCAN_eV": 0.39, "reference_sites_in_r²SCAN": [{"neighbours": "4 Ga at 1.85 to 1.97 Å", "Bader_charge_e": -1.59}]}, {"line": "Sn 3d", "atom": "Sn2", "which": "the defect's own Sn", "neighbours_in_r²SCAN": "5 O at 2.04 to 2.14 Å and 1 N at 2.06 Å", "Bader_charge_in_r²SCAN_e": 2.48, "against": "the line of Sn_Ga(+1) in the same crystal", "shift_eV": {"r²SCAN": -0.84, "HSE06": -0.87, "PBEsol": -0.8}, "agreement_between_methods": "The three methods agree on the sign. They span 0.07 eV, or 8% of their mean size.", "parts_in_r²SCAN_eV": {"initial_state": -0.76, "screening": -0.08}, "alignment_and_images_included_in_r²SCAN_eV": -0.3, "reference_sites_in_r²SCAN": [{"neighbours": "6 O at 2.02 to 2.10 Å", "Bader_charge_e": 2.56}]}, {"line": "Ga 2p", "atom": "Ga4", "which": "the Ga whose bonds the defect changes most, or one of several such, which is on or near a site of its own, 2.0 Å from the nearest part of the defect", "neighbours_in_r²SCAN": "5 O at 1.93 to 2.24 Å and 1 N at 1.96 Å", "Bader_charge_in_r²SCAN_e": 1.93, "against": "the line of Ga on the same kind of site in the perfect crystal", "shift_eV": {"r²SCAN": -0.29, "HSE06": -0.31, "PBEsol": -0.27}, "shift_from_the_mean_line_of_all_its_sites_eV": {"r²SCAN": -0.33, "HSE06": -0.35, "PBEsol": -0.33}, "agreement_between_methods": "The three methods agree on the sign. They span 0.04 eV, or 14% of their mean size.", "parts_in_r²SCAN_eV": {"initial_state": -0.17, "screening": -0.12}, "alignment_and_images_included_in_r²SCAN_eV": 0.09, "reference_sites_in_r²SCAN": [{"share": 0.5, "neighbours": "4 O at 1.84 to 1.87 Å", "Bader_charge_e": 1.91, "shift_from_the_mean_eV": 0.04}, {"is_this_atom's": true, "share": 0.5, "neighbours": "6 O at 1.94 to 2.08 Å", "Bader_charge_e": 2.0, "shift_from_the_mean_eV": -0.04}]}], "structure_in_r²SCAN": {"shape": "One N lies on a 4-fold site of O, with 3 Ga at 1.87 to 2.00 Å and 1 Sn at 2.06 Å. One Sn lies on a 6-fold site of Ga, with 5 O at 2.04 to 2.14 Å and 1 N at 2.06 Å. Those two atoms are 2.06 Å apart. The site of O that holds N is of kind 1 of 3, which has 4 Ga at 1.87 to 2.07 Å in the perfect crystal. The site of Ga that holds Sn is of kind 2 of 2, which has 6 O at 1.94 to 2.07 Å in the perfect crystal.", "largest_force_eV_per_Å": 0.03, "triplet_above_the_closed_shell_at_this_structure_and_k_point_eV": 3.55, "nearest_and_most_shifted_atoms": {"columns": "atom, x, y and z (Å from the defect's middle), Bader charge (e), and initial-state shift (eV; Ga 2p, N 1s, O 1s and Sn 3d) from its own site in the perfect crystal, or for one of the defect's own atoms from its reference", "rows": ["N1 0.058 0.769 -0.683 -1.58 +0.79", "Sn2 -0.057 -0.768 0.683 +2.48 -0.76", "Ga3 1.413 0.725 -1.965 +1.84 -0.32", "Ga4 -1.752 0.755 -1.431 +1.93 -0.17", "Ga5 -0.060 2.248 0.654 +1.95 -0.23", "O6 1.940 -0.818 1.116 -1.31 +0.26", "O7 -0.396 -2.376 1.906 -1.29 +0.39", "O8 -0.477 0.770 1.970 -1.30 +0.10", "O9 -2.047 -0.899 0.049 -1.32 -0.02", "O10 0.105 -2.391 -0.707 -1.31 +0.27", "O11 -2.002 2.306 0.028 -1.31 -0.32", "O12 -1.466 2.288 -2.567 -1.30 -0.13", "O13 -1.476 -0.839 -2.538 -1.30 -0.07", "O14 1.862 2.236 1.081 -1.30 -0.10", "O15 2.456 2.241 -1.717 -1.30 -0.13", "O16 2.438 -0.810 -1.687 -1.30 -0.04", "Ga17 0.060 -2.340 3.697 +1.91 +0.16"]}, "references": {"N_O(-1)": "One N lies on a 4-fold site of O, with 4 Ga at 1.85 to 1.97 Å. The site of O that holds N is of kind 1 of 3, which has 4 Ga at 1.87 to 2.07 Å in the perfect crystal.", "Sn_Ga(+1)": "One Sn lies on a 6-fold site of Ga, with 6 O at 2.02 to 2.10 Å. The site of Ga that holds Sn is of kind 2 of 2, which has 6 O at 1.94 to 2.07 Å in the perfect crystal."}, "primitive_cell_Å": ["0.0000 3.0398 0.0000", "-1.3888 0.0000 5.6410", "6.1283 -1.5199 0.0022"], "supercell_matrix": [[-2, -2, -1], [-4, 1, 0], [1, -1, -2]], "nearest_image_Å": 12.6}, "run_times": ["r²SCAN relaxation in VASP, with core levels and a triplet's single point, 3 runs (170 atoms): 1,278 to 1,938 s each on 16 vCPUs (AMD EPYC).", "r²SCAN relaxation of the perfect cell in VASP, with core levels (170 atoms): 1,010 s on 16 vCPUs (AMD EPYC).", "r²SCAN single point in VASP, and its Bader charges in critic2, 4 runs (170 atoms): 513 to 787 s each on 16 vCPUs (AMD EPYC).", "r²SCAN single points without a core hole and with each, in VASP, from a semilocal warm-up, 5 runs (170 atoms): 1,402 to 2,729 s each on 16 vCPUs (AMD EPYC).", "HSE06 single point without a core hole, in VASP, from a semilocal warm-up, 4 runs (170 atoms): 2,408 to 3,447 s each on 16 vCPUs (AMD EPYC, Intel Xeon).", "HSE06 single point with a core hole, in VASP, from a semilocal warm-up, 10 runs (170 atoms): 2,048 to 3,574 s each on 16 vCPUs (AMD EPYC, Intel Xeon).", "PBEsol single points without a core hole and with each, in VASP, from a semilocal warm-up, 5 runs (170 atoms): 427 to 1,545 s each on 16 vCPUs (AMD EPYC, Intel Xeon).", "PBEsol single point without a core hole, in VASP, from a semilocal warm-up (170 atoms): 371 s on 16 vCPUs (AMD EPYC)."]}